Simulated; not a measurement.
{"formula": "Tl2MoBr4Cl2", "space_group": "C2/m", "property": "refractive index and optical absorption", "method": {"name": "r²SCAN+U+rVV10 by independent particles, moved to HSE06's gap, without excitons, local fields, phonons or spin–orbit coupling", "program": "dft", "known_error": "We have no test on magnets, and in our tests on 54 other crystals with direct gaps over 1.2 eV, it missed the refractive index measured below the gap by 3% on average."}, "notes": ["In a magnet one shift for all transitions is crude, and those within an ion's own shell, which colour many such crystals, are missing. With Tl, spin–orbit coupling could lower the edge by anything from almost nothing to about 1.2 eV, and no value from this spectrum is corrected for that. If p, d or f levels of Tl form a band edge, spin–orbit coupling mixes them, which can brighten a weak or forbidden transition, though not one that parity forbids.", "Spin–orbit coupling, which is left out, may change the gap and this spectrum.", "The onsets share the error of HSE06's gap. In our one test on a magnet of a 4d or 5d metal HSE06's gap was about 2 eV wider than the measured one, and in 44 magnetic insulators of 3d metals it missed by 0.7 eV on average.", "The remaining notes are on the crystal's structure and ground state.", "r²SCAN+U+rVV10 can choose the wrong magnetic order, or give one to a crystal that really has none.", "With a U, an order of the d orbitals can distort a crystal far more than it really does."], "caution": "The crystal's structure or ground state is in some doubt; see the notes after the results.", "structure": {"cell": {"a": 10.046, "b": 10.905, "c": 6.884, "beta": 136.5}, "sites": [["Tl", "4h", 0, 0.2639, 0.5], ["Mo", "2a", 0, 0, 0], ["Br", "4g", 0, 0.2382, 0], ["Br", "4i", 0.2005, 0, 0.9039], ["Cl", "4i", 0.288, 0, 0.4916]], "relaxed_in": "r²SCAN+U+rVV10 (U = 2.7 eV on Mo)", "starting_structure": "a calculated one from the Alexandria database"}, "values": {"refractive_index_at_long_wavelengths": 2.3, "electronic_permittivity": 5.3, "refractive_index_at_589_nm": 2.44, "refractive_index_at_589_nm_by_polarisation": {"along b": 2.28, "at 9° from c": 2.61, "nearly perpendicular to the bc plane": 2.51}, "birefringence_at_long_wavelengths": 0.202, "birefringence_at_589_nm": 0.329, "abbe_number": null, "onset_of_direct_absorption_at_1_per_μm_eV": 1.76, "onset_above_band_gap_eV": 0.76, "onset_of_direct_absorption_at_10_per_μm_eV": 2.06, "direct_absorption_at_589_nm_per_μm": 12, "efficiency_of_an_ideal_solar_cell_0.5_μm_thick_by_direct_absorption_percent": 14.0}, "ground_state": {"method": "r²SCAN+U+rVV10", "program": "dft", "energy_above_hull_meV_per_atom": 18, "magnetic_order": "antiferromagnetic"}, "notes_on_the_results": {"notes": ["Every transition is moved up by 0.36 eV, which makes the least direct gap 1.38 eV, as in HSE06. The band gap in HSE06 is 1.00 eV, and without phonons nothing is absorbed between the two.", "The transition across r²SCAN+U+rVV10's least direct gap is forbidden or nearly so: its Kane energy 2|p|²/m is under 0.01 eV. The first transition at that point whose mean Kane energy is 1 eV or more lies 2.74 eV higher.", "Direct absorption that is under 1 per μm, but can still matter in a thick piece, begins at the least direct gap of 1.38 eV.", "The polarisations' onsets lie close together: their spread, from where one reaches 1 per μm to where all do, is 0.07 eV.", "Up to 8 eV, the mean ε₂, smoothed by 0.1 eV, has peaks of 2.3 at 2.1 eV and 7.4 at 5.9 eV.", "Light of 589 nm lies above the direct gap, so the index there is the real part of a complex one, which we haven't tested and which can change fast with the wavelength. The mean index doesn't rise from 656 nm to 486, where it is 2.71 and 2.21, so it has no Abbe number.", "Sunlight (AM1.5G) offers 48.2 mA/cm² above the band gap of 1.00 eV, of which a film 500 nm thick on a mirror, with no reflection at its front, absorbs 22.0 by direct transitions. With only the radiative loss of a perfect absorber with that gap, a film's efficiency would be 14.0%. With so indirect a gap a real film also absorbs with a phonon's help, as silicon does, and could be far more efficient.", "The remaining notes are on the crystal's structure and ground state.", "The gap in r²SCAN+U+rVV10 may be too narrow, but a U on Mo or W can also open a gap in a crystal that is really a metal."]}, "run_times": {"this_property": ["HSE06 single point with band energies, 2 runs (18 atoms, 18 k-points, bands at 7 k-points, spin-polarised): 66 to 80 s each on 32 vCPUs (Intel Xeon).", "PBEsol+U single point, 2 runs (18 atoms, 9 k-points, spin-polarised): 17 to 22 s each on 4 vCPUs (Intel Xeon).", "PBEsol+U search for the lowest filling of the orbitals (18 atoms, 9 k-points, spin-polarised, light settings): 1.9 min on 4 vCPUs (Intel Xeon).", "r²SCAN+U+rVV10 single point with independent-particle optics (18 atoms, 72 k-points, 36-point k-mesh for the optics, 184 bands, k·p interpolation between the k-points, spin-polarised): 48 s on 16 vCPUs (AMD EPYC).", "r²SCAN+U+rVV10 single point with independent-particle optics (18 atoms, 72 k-points, 1 k-point for the optics, 39 empty bands, spin-polarised): 32 s on 16 vCPUs (AMD EPYC).", "Together these used 1.8 vCPU-hours."]}}